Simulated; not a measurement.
{"formula": "BaRhZn3", "space_group": "Imma", "property": "orbital make-up of the electronic states", "method": {"name": "r²SCAN, with Löwdin's projections of the states", "program": "our DFT code", "known_error": "In our tests on 61 crystals, our DFT code and VASP agreed within 0.05 eV on a centre and 1 point on a share nine times in ten, but another choice of orbitals often changes a share by 10 to 60% of itself, and typically moves a centre by 0.1 eV, or by 0.3 for an early metal's d and 0.7 for a metal's p."}, "notes": ["Our DFT code projects the states on free atoms' orbitals, made orthogonal by Löwdin's method, and our own script averages over energy, so counts and shares are approximate.", "A shell's centre is the mean energy of the middle 80% of its filled states, over all its element's atoms, and its marks are the means around their 10% and 90% points. Its count includes its share of the bonds, so a formally empty shell has one too.", "In our tests against measurement (in arXiv:1505.05245 and arXiv:2007.11150), r²SCAN put the d states of Zn and Cd 1.6 to 3.2 eV too high.", "Energies are from the Fermi level, and states are counted down to −12 eV, or −17 for Ba 5p and Zn 3d. A shell may have gaps between its marks, so its centre is a mean and needn't be a level. Weight in a distant band can pull a mark far out, and the centre too.", "Densities of states are of both spins, and are converged to about 5%, except beside narrow peaks and in dips. Those at the Fermi level are averaged over about 0.1 eV, so beside a steep edge they take in its tail.", "The empty d shell of Ba is projected on for the shares, and not for the counts.", "The d shell of Ba is wide enough to take in part of the neighbours' states, so its weight at the Fermi level can be too high.", "These states are calculated without spin–orbit coupling, which would split Ba 5p."], "caution": "Some of these results are doubtful; see the notes after them.", "structure": {"cell": {"a": 6.637, "b": 9.56, "c": 7.036}, "sites": [["Ba", "4e", 0, 0.25, 0.4208], ["Rh", "4a", 0, 0, 0], ["Zn", "4e", 0, 0.25, 0.928], ["Zn", "8g", 0.25, 0.541, 0.25]], "relaxed_in": "r²SCAN", "starting_structure": "a calculated one from the Open Quantum Materials Database"}, "values": {"filled_shells": {"Ba 5p": {"electrons_per_atom": 6.0, "centre_eV": -14.13, "lower_mark_eV": -14.3, "upper_mark_eV": -14.0}, "Rh 4d": {"electrons_per_atom": 8.9, "centre_eV": -2.41, "lower_mark_eV": -4.3, "upper_mark_eV": -1.5}, "Zn 3d": {"electrons_per_atom": 10.0, "centre_eV": -7.2, "lower_mark_eV": -7.5, "upper_mark_eV": -7.0}}, "states_at_the_fermi_level_per_eV_per_atom": 0.41, "mean_states_per_eV_per_atom_in_ranges_from_the_fermi_level": {"−1.5 to 0 eV": 0.33, "−0.3 to 0 eV": 0.42, "0 to 0.3 eV": 0.46, "0 to 1.5 eV": 0.45}, "shares_at_the_fermi_level_percent": {"Ba 5d": 43, "Rh 4d": 12, "Zn 3d": 1, "the rest": 43}, "states_at_the_fermi_level_per_eV_per_atom_of_its_element": {"Ba 5d": 0.89, "Rh 4d": 0.25, "Zn 3d": 0.009}}, "ground_state": {"method": "r²SCAN", "program": "our DFT code", "energy_above_hull_meV_per_atom": 0, "magnetic_order": "none"}, "notes_on_the_results": {"notes": ["Within 1.5 eV of the Fermi level the density of states, per eV and atom and averaged over about 0.1 eV, is highest (0.65) at +0.60 eV. It stays above half of that from −0.42 to +1.13 eV. Within 1.5 eV of the Fermi level it is lowest (0.16) at −1.20 eV.", "The rest of the states lies in shells that aren't named, such as most elements' outer s, or in no orbital, as between the atoms. At the Fermi level it is so large that the named shells are a poor description. Most metals' empty p shells aren't projected on, so their neighbours' counts and shares take in part of that weight."]}, "run_times": {"this_property": ["Our DFT code, r²SCAN single point with density of states, 2 runs (10 atoms, 7×7×7 k-mesh, 12×12×12 k-mesh for the density of states): 30 to 37 s each on 16 vCPUs (AMD EPYC).", "Of these, the runs added for the analysis of the shells (methods run: r²SCAN) used 8.0 vCPU-minutes.", "Of these, the runs added for the analysis of the Fermi level (methods run: r²SCAN) used 9.9 vCPU-minutes.", "A calculation may also rest on runs that weren't added for it."]}}